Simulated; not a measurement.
{"formula": "Ni9S8", "space_group": "Fm-3m", "property": "Bader charges", "method": {"name": "r²SCAN, with Bader's analysis of the density", "program": "our DFT code", "known_error": "In our tests on over 100 crystals, our DFT code's and VASP's mean charges of an element differed by 0.01 e in the median, and by about 0.3 e at most, in perchlorates, where our DFT code's match a calculation with all the electrons."}, "notes": ["Sites are numbered by element in the order of the structure's list, and are given only where an element's atoms differ by 0.05 e or more.", "A Bader charge is not an oxidation state: in a salt it's usually smaller, and in an alloy it also counts how the atoms share the space.", "Our own script averages the atoms' charges, and gives any maximum of the density on a bond between two like atoms of a non-metal or metalloid to those atoms.", "Electrons between the atoms, as in an electride, count as an atom's unless the density has a maximum there.", "The remaining notes are on the crystal's structure and ground state.", "r²SCAN can give a metal moments that are too large, or that the real one lacks, and can choose the wrong order."], "caution": "The crystal's structure or ground state is in some doubt; see the notes after the results.", "values": {"mean_charges_e": {"Ni": 0.54, "S": -0.61}, "charges_of_unlike_sites_e": {"Ni1": 0.77, "Ni2": 0.51, "S1": -0.56, "S2": -0.63}, "mean_basin_volumes_Å3": {"Ni": 11.0, "S": 18.9}}, "structure": {"cell": {"a": 10.006}, "sites": [["Ni", "4a", 0, 0, 0], ["Ni", "32f", 0.3731, 0.3731, 0.3731], ["S", "8c", 0.25, 0.25, 0.25], ["S", "24e", 0.2428, 0, 0]], "relaxed_in": "r²SCAN", "starting_structure": "a guess, made by putting other elements into another crystal's structure, and relaxing or resizing it with learned potentials"}, "ground_state": {"method": "r²SCAN", "program": "our DFT code", "energy_above_hull_meV_per_atom": 26, "magnetic_order": "ferromagnetic"}, "notes_on_the_results": {"notes": ["The remaining notes are on the crystal's structure and ground state.", "Another structure of this formula, one from the Materials Project in space group C222, lies 9 meV per atom below the crystal."]}, "run_times": {"this_property": ["Our DFT code, r²SCAN single point with Bader charges (17 atoms, 432 k-points, spin-polarised): 21 s on 16 vCPUs (AMD EPYC)."]}}